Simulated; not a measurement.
{"formula": "Sc6Zn23Ge", "space_group": "Fm-3m", "property": "orbital make-up of the electronic states", "method": {"name": "r²SCAN, with Löwdin's projections of the states", "program": "our DFT code", "known_error": "In our tests on 61 crystals, our DFT code and VASP agreed within 0.05 eV on a centre and 1 point on a share nine times in ten, but another choice of orbitals often changes a share by 10 to 60% of itself, and typically moves a centre by 0.1 eV, or by 0.3 for an early metal's d and 0.7 for a metal's p."}, "notes": ["Our DFT code projects the states on free atoms' orbitals, made orthogonal by Löwdin's method, and our own script averages over energy, so counts and shares are approximate.", "A shell's centre is the mean energy of the middle 80% of its filled states, over all its element's atoms, and its marks are the means around their 10% and 90% points. Its count includes its share of the bonds, so a formally empty shell has one too.", "In our tests against measurement (in arXiv:1505.05245 and arXiv:2007.11150), r²SCAN put the d states of Zn and Cd 1.6 to 3.2 eV too high.", "Energies are from the Fermi level, and states are counted down to −17 eV. A shell may have gaps between its marks, so its centre is a mean and needn't be a level. Weight in a distant band can pull a mark far out, and the centre too.", "Densities of states are of both spins, and are converged to about 5%, except beside narrow peaks and in dips. Those at the Fermi level are averaged over about 0.1 eV, so beside a steep edge they take in its tail.", "The d shell of Sc is wide enough to take in part of the neighbours' states, so its weight in the filled states and at the Fermi level can be too high."], "caution": "Some of these results are doubtful; see the notes after them.", "structure": {"cell": {"a": 12.32}, "sites": [["Sc", "24e", 0.2866, 0, 0], ["Zn", "4a", 0, 0, 0], ["Zn", "24d", 0, 0.25, 0.25], ["Zn", "32f", 0.124, 0.124, 0.124], ["Zn", "32f", 0.3335, 0.3335, 0.3335], ["Ge", "4b", 0.5, 0.5, 0.5]], "relaxed_in": "r²SCAN", "starting_structure": "a guess, made by putting other elements into another crystal's structure, and relaxing or resizing it with learned potentials"}, "values": {"filled_shells": {"Sc 3d": {"electrons_per_atom": 2.3, "centre_eV": -1.73, "lower_mark_eV": -5.8, "upper_mark_eV": -0.3}, "Zn 3d": {"electrons_per_atom": 10.0, "centre_eV": -7.7, "lower_mark_eV": -8.4, "upper_mark_eV": -7.1}, "Ge 4s": {"electrons_per_atom": 1.5, "centre_eV": -8.46, "lower_mark_eV": -9.1, "upper_mark_eV": -5.4}, "Ge 4p": {"electrons_per_atom": 3.5, "centre_eV": -2.28, "lower_mark_eV": -4.4, "upper_mark_eV": -0.9}}, "states_at_the_fermi_level_per_eV_per_atom": 0.34, "mean_states_per_eV_per_atom_in_ranges_from_the_fermi_level": {"−1.5 to 0 eV": 0.4, "−0.3 to 0 eV": 0.37, "0 to 0.3 eV": 0.31, "0 to 1.5 eV": 0.37}, "shares_at_the_fermi_level_percent": {"Sc 3d": 48, "Zn 3d": 2, "Ge 4p": 1, "the rest": 49}, "states_at_the_fermi_level_per_eV_per_atom_of_its_element": {"Sc 3d": 0.81, "Zn 3d": 0.008, "Ge 4s": 0.005, "Ge 4p": 0.12}}, "ground_state": {"method": "r²SCAN", "program": "our DFT code", "energy_above_hull_meV_per_atom": 0, "magnetic_order": "none"}, "notes_on_the_results": {"notes": ["Within 1.5 eV of the Fermi level the density of states, per eV and atom and averaged over about 0.1 eV, is highest (0.57) at +1.15 eV. Within 1.5 eV of the Fermi level it is lowest (0.23) at +0.70 eV.", "The rest of the states lies in shells that aren't named, such as most elements' outer s, or in no orbital, as between the atoms. At the Fermi level it is so large that the named shells are a poor description. Most metals' empty p shells aren't projected on, so their neighbours' counts and shares take in part of that weight."]}, "run_times": {"this_property": ["Our DFT code, r²SCAN single point with density of states (30 atoms, 5×5×5 k-mesh, 9×9×9 k-mesh for the density of states): 66 s on 16 vCPUs (Intel Xeon)."]}}